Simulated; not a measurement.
{"material": "amorphous Ge₃₁Sb₃₁Se₃₈", "nominal_atomic_percent": {"Ge": 31.0, "Sb": 31.0, "Se": 38.0}, "how_its_cells_were_made": "A learned potential (a NEP) cooled 6 melts of about 100 atoms (starting temperature 1200 K) at 0.7 K/ps, under 0.3 GPa, and another, PET-MAD, annealed them. VASP, in r²SCAN+rVV10 without spin, then relaxed each glass's atoms and volume at 0 K. The melts were cooled under a load, which was chosen to bring six trial glasses near their measured densities. So fast a quench leaves more disorder than a real glass has, and the composition may really crystallise or unmix.", "cell": "Number 1 of 6. One cell's values scatter about the glass's.", "atoms_in_the_cell": {"Ge": 30, "Sb": 30, "Se": 37}, "structure": {"method": "A learned potential's quench, last relaxed in r²SCAN+rVV10 by our DFT code.", "cubic_cell_side_angstrom": 14.063, "positions_angstrom": {"Ge": [[13.95, 9.93, 2.62], [3.59, 7.02, 0.62], [10.08, 4.19, 2.66], [2.1, 2.11, 9.4], [7.89, 13.55, 12.63], [1.52, 1.18, 11.72], [9.96, 3.35, 6.75], [6.23, 11.67, 12.32], [4.06, 8.78, 6.36], [2.71, 12.35, 6.96], [13.83, 7.62, 0.11], [10.7, 5.06, 8.5], [10.68, 0.44, 2.56], [8.27, 2.81, 0.31], [9.65, 7.24, 9.65], [5.46, 8.17, 13.53], [1.03, 4.85, 11.8], [13.71, 13.56, 11.19], [4.58, 11.48, 3.89], [2.26, 9.79, 1.83], [3.98, 11.58, 1.5], [1.02, 10.25, 10.44], [12.78, 11.98, 3.43], [2.66, 5.26, 7.04], [5.85, 10.46, 0.33], [3.52, 10.02, 10.36], [3.42, 14.0, 0.99], [13.69, 4.36, 9.52], [0.68, 11.47, 8.3], [5.38, 8.53, 11.08]], "Sb": [[8.19, 0.74, 5.15], [12.77, 6.36, 12.19], [6.85, 10.57, 5.0], [5.01, 1.38, 2.63], [5.72, 1.84, 8.43], [7.64, 8.39, 3.29], [2.35, 4.6, 0.29], [11.31, 0.52, 12.1], [7.23, 4.76, 10.45], [5.13, 2.71, 5.75], [12.57, 1.43, 4.4], [13.53, 6.05, 2.3], [0.12, 7.76, 10.08], [4.85, 3.32, 13.95], [5.67, 6.8, 9.07], [7.77, 8.48, 8.11], [4.09, 0.87, 12.6], [10.59, 11.44, 4.85], [8.41, 12.51, 3.4], [8.42, 9.99, 0.96], [11.0, 10.28, 7.85], [7.84, 7.25, 0.25], [10.9, 7.81, 6.14], [2.51, 3.1, 2.94], [0.77, 3.76, 5.82], [9.77, 0.98, 9.63], [6.83, 13.42, 7.32], [0.97, 0.94, 1.71], [10.74, 0.73, 6.5], [10.46, 8.88, 3.49]], "Se": [[11.48, 3.71, 10.37], [3.99, 12.01, 11.6], [2.48, 1.81, 5.61], [7.78, 3.88, 2.6], [7.92, 1.54, 11.42], [13.15, 13.14, 8.92], [12.67, 9.59, 0.65], [0.1, 13.42, 4.71], [10.86, 2.51, 1.09], [4.69, 13.75, 4.65], [8.96, 6.27, 11.8], [8.49, 6.83, 6.26], [13.44, 9.96, 6.94], [0.24, 11.54, 12.29], [2.06, 7.55, 7.22], [8.58, 12.76, 9.11], [0.29, 2.22, 13.54], [11.23, 8.94, 10.18], [12.18, 12.97, 1.35], [3.45, 7.97, 2.86], [5.18, 4.99, 11.99], [3.32, 4.15, 9.12], [3.51, 0.26, 8.92], [7.28, 10.03, 10.95], [13.76, 7.97, 4.03], [2.63, 10.46, 5.01], [4.35, 10.7, 8.15], [7.61, 3.67, 7.05], [10.99, 6.15, 1.57], [2.34, 6.8, 11.09], [4.62, 5.24, 5.7], [1.97, 8.65, 13.73], [0.08, 2.36, 8.03], [11.01, 4.52, 4.82], [7.49, 0.42, 0.76], [12.82, 5.84, 7.7], [9.99, 12.38, 12.48]]}}, "density": {"method": "The volume that VASP's r²SCAN+rVV10 gave after the learned potential's quench.", "known_error": "It was about 4% under the measured density in 32 chalcogenide glasses and films.", "g_per_cm3": 5.23}, "thermal_conductivity": {"method": "Calculated by the harmonic theory of Allen and Feldman, in r²SCAN+rVV10 without spin, by our plane-wave PAW DFT code. That relaxed the cell's atoms again at its volume, to 0.003 eV/Å, and found its force constants by perturbation theory, at 300 eV and Γ. They were interpolated to 4×4×4 wavevectors. The long-ranged forces of the Born charges are left out in this cell, where the filled and empty levels at that k-point, which may be a defect's, lie within 0.5 eV, and the levels there are smeared by 0.05 eV. A mode's diffusivity sums its couplings to the others by the heat flux, and we gave that sum's delta function a Gaussian's standard deviation of 0.39 meV, which is four spacings of the lower half of the modes. The modes have Bose–Einstein statistics, and the structure is frozen at every temperature. Anharmonicity, the long free paths of sound waves, any electrons' heat and a film's interfaces are left out.", "known_error": "It usually reads low, and it failed its check on changes. For about 35 chalcogenide glasses and films at room temperature, it gave a median of about 0.75 of the measured value, and 0.6 to 1.15 for eight in ten. Most bulk selenides read about 0.7, as did Ge₂Sb₂Te₅, the best-measured film, while one laboratory's films and two Te-rich glasses mostly read high. It followed the changes among bulk Ge–Ga–Se glasses, but among like tellurides it did worse than assuming none. Other temperatures are unchecked, and many such glasses soften or crystallise below 600 K.", "at_300_k_w_per_m_k": 0.168, "along_x_y_and_z_at_300_k_w_per_m_k": [0.156, 0.175, 0.172], "by_temperature_w_per_m_k": {"100 K": 0.153, "150 K": 0.162, "200 K": 0.165, "250 K": 0.167, "300 K": 0.168, "400 K": 0.169, "500 K": 0.169, "600 K": 0.169}}, "run_times": ["r²SCAN+rVV10 relaxation, perturbation theory and Allen–Feldman sums in our DFT code (97 atoms): 843 s on 16 vCPUs (AMD EPYC)."]}